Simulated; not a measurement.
{"material": "amorphous SiO₂/largely crystalline HfO₂ with an oxide layer of 50% Mo and 50% Tm", "family": "dipole layers between amorphous silica and largely crystalline hafnia", "design": {"dopant": "Mo", "codopant": "Tm", "share": 50}, "added_cations_1e14_per_cm2": {"Mo": 3.63, "Tm": 3.63}, "method": "Learned potentials made this structure. NEP89 quenched the two films, and PET-MAD relaxed them, and then, with every mass set to 25 u, melted the middle of the stack at 5000 K, held it at 3200 K for 4.5 ps, cooled it to 1400 K in 9 ps and then to 100 K, and relaxed it. r²SCAN in our DFT code at 500 eV (PAW, Γ point, dipole correction) then relaxed it for up to 12 steps, towards 0.12 eV/Å. Atoms tagged 0 stayed where the potentials put them, and those tagged 2 moved as one body. The undoped stacks' and crystalline oxides' values were calculated beforehand in our DFT code, with the same PAW files. A threshold shift is the vacuum step of a blank, which is the same stack with a layer of HfO₂, less this stack's. The learned potential is poor for open 4f shells, so it melted Lu in place of Tm, and only the DFT relaxation tells the two apart. There Tm is trivalent, with its 4f electrons held in the core, so their levels are left out of the gap.", "check_against_measurements": "This method missed its check: for six elements, differences between mean shifts were 0.32 V off, where 0.25 was allowed and predicting no change gives 0.44. That supports a large change's direction, and not its size. The other quantities are unchecked. No measured shift was compared for Mo. No measured shift was compared for Tm.", "limits": "There is no silicon channel, gate metal or fixed charge, and the layer was put at the interface by hand. The potentials have no explicit long-range electrostatics. PET-MAD's energies favour large dipoles more than r²SCAN's do, so it probably exaggerates differences between layers. The slab's free faces can set its gap. The melt's height is fixed by an assumed volume for each oxide, which the added thickness mostly repeats.", "note": "This is one small glass. Its step scatters from glass to glass by 0.6 to 1.2 V, depending on the layer, so only the mean of many is a prediction. A state's shares are as our DFT code divides it among the atoms, and another division would give other shares.", "caution": "Some of these results are doubtful; see the notes after them.", "zero_of_the_shifts": "The blank only adds HfO₂ to HfO₂, which should shift nothing, yet its vacuum step lies 0.26 ± 0.05 V from that of the stack with no layer, for an unknown cause. So the zero of these shifts is unsure by about that much, and those from the blank were mostly more negative than the measured ones. This layer's mean shift is negative from the blank and positive from the stack with no layer, so the calculation doesn't show which way it moves a threshold.", "threshold_shift_of_all_cells_V": {"mean": -0.023, "standard_error": 0.073, "cells": 126, "mean_from_the_stack_with_no_layer": 0.239}, "r2SCAN": {"vacuum_step_hafnia_less_silica_eV": -3.444, "slab_gap_eV": 2.505, "highest_filled_state_shares": {"O": 0.95, "Si": 0.05, "Hf": 0.0, "Tm": 0.0, "Mo": 0.0}, "lowest_empty_state_shares": {"O": 0.39, "Si": 0.0, "Hf": 0.03, "Tm": 0.02, "Mo": 0.56}, "threshold_shift_V": 1.586, "largest_force_left_eV_per_angstrom": 0.079, "dopants": {"Mo": {"effective_coordination_number": 3.87, "oxygen_bond_angstrom": 1.773, "share_of_its_oxygens_on_Si": 0.18, "share_of_its_oxygens_on_Hf": 0.41}, "Tm": {"effective_coordination_number": 5.93, "oxygen_bond_angstrom": 2.226, "share_of_its_oxygens_on_Si": 0.0, "share_of_its_oxygens_on_Hf": 0.86}}, "Si_O_Si_bridges": 46, "oxygens_on_one_Si": 5, "O_O_bonds": 0}, "structure_from_the_learned_potentials": {"cell_angstrom": [10.5, 10.5, 30.0], "elements": "O O Si O Si O O O O O Si Si O O O O O O O Si O O Si O O O O O Si O O O O Si O Si O Si O O Si O O O Si O O O Si O Si Si Si Si Si O O O O O O O O O Si Si Si Si O Si O Si Hf O O O Hf Hf O O O O O O Hf Hf O O O O O O O O O O O O O O O Hf Hf O O Hf Hf O O Hf Hf O O O Hf O O Hf Hf Hf O Hf O O O O O Hf O O Hf Hf O Hf O O O O Hf Hf O O Hf Hf Tm O O O Tm O Mo Tm Mo O O O Tm Mo O O O O O O O O O Mo O O", "tags": "00010011011110000011101100110101000001010110010010111111110011111000000011221221212122212111122122222211211112222122112211212112221121111212111211111111111111111111111111", "positions_angstrom": [[3.497, 2.172, 6.267], [4.709, 10.22, 8.594], [0.591, 2.062, 8.629], [7.458, 2.558, 9.443], [2.102, 1.363, 6.277], [1.678, 7.81, 5.169], [0.775, 2.12, 10.216], [2.772, 3.777, 10.63], [9.574, 1.588, 8.285], [8.853, 0.48, 10.433], [6.767, 3.985, 9.753], [8.869, 5.519, 11.59], [5.405, 3.76, 10.577], [1.025, 2.388, 5.611], [9.637, 4.157, 6.36], [4.038, 8.484, 5.821], [7.383, 0.137, 8.236], [5.687, 0.768, 6.427], [4.844, 8.46, 10.495], [4.096, 4.506, 11.161], [9.916, 6.093, 10.452], [10.448, 8.305, 8.902], [4.49, 1.024, 9.581], [7.685, 4.858, 10.734], [1.365, 6.654, 7.549], [8.922, 6.267, 7.98], [8.198, 7.994, 10.087], [2.343, 7.824, 9.823], [2.509, 8.99, 5.927], [9.285, 9.333, 12.275], [2.26, 10.498, 5.402], [3.069, 1.216, 10.283], [4.19, 7.248, 8.197], [8.236, 1.189, 9.104], [9.948, 6.637, 5.634], [6.011, 10.142, 7.568], [7.526, 5.428, 5.94], [3.908, 7.376, 9.794], [5.747, 3.474, 6.341], [2.932, 3.37, 14.993], [4.978, 2.168, 6.881], [5.172, 2.392, 14.288], [9.364, 4.402, 12.652], [4.911, 2.234, 8.524], [9.001, 5.64, 6.488], [0.577, 9.735, 17.205], [5.216, 6.1, 6.302], [1.629, 1.094, 7.825], [10.124, 3.022, 13.08], [0.963, 3.523, 7.988], [3.804, 3.002, 13.652], [9.361, 7.138, 9.301], [5.383, 9.61, 11.48], [2.111, 2.396, 11.222], [8.142, 8.312, 11.71], [4.119, 6.024, 10.628], [4.119, 4.347, 12.783], [1.071, 3.054, 12.448], [6.573, 4.87, 8.394], [2.074, 9.091, 7.479], [6.748, 9.039, 12.097], [5.575, 0.56, 10.755], [9.362, 1.625, 12.696], [4.2, 9.823, 12.592], [9.727, 0.324, 11.785], [6.244, 4.941, 6.787], [4.938, 7.596, 6.829], [1.471, 7.997, 8.475], [6.199, 8.6, 7.101], [1.042, 6.544, 5.95], [1.518, 5.007, 5.667], [0.704, 3.779, 6.386], [9.861, 9.126, 20.676], [7.194, 1.262, 17.221], [6.317, 6.495, 23.016], [9.817, 3.972, 22.826], [6.477, 3.805, 20.666], [8.067, 5.379, 23.308], [8.063, 9.258, 24.762], [6.504, 10.062, 18.961], [6.317, 3.97, 22.824], [8.0, 5.161, 21.224], [2.817, 6.494, 23.018], [4.55, 2.507, 17.459], [4.566, 5.38, 23.308], [1.065, 0.132, 23.294], [8.07, 6.82, 24.828], [8.336, 2.744, 20.36], [9.816, 1.251, 23.008], [0.904, 0.218, 11.922], [5.988, 7.354, 19.831], [9.633, 2.302, 17.898], [4.57, 4.727, 20.971], [4.564, 9.259, 24.766], [4.567, 6.819, 24.831], [1.113, 5.156, 21.192], [6.314, 9.222, 22.812], [4.565, 4.005, 24.777], [9.817, 6.497, 23.006], [4.565, 1.564, 24.823], [9.817, 9.225, 22.81], [6.318, 7.969, 24.399], [5.652, 1.459, 15.948], [4.594, 10.045, 20.954], [2.817, 9.22, 22.812], [7.955, 6.49, 19.334], [9.811, 4.041, 20.727], [3.252, 2.007, 20.004], [6.05, 1.999, 19.874], [1.066, 5.38, 23.307], [9.817, 7.967, 24.393], [1.067, 4.006, 24.779], [1.066, 1.563, 24.825], [5.464, 7.722, 16.738], [2.817, 7.968, 24.399], [2.816, 1.246, 23.007], [3.909, 5.443, 16.815], [4.563, 0.892, 19.034], [9.817, 2.713, 24.406], [6.316, 2.712, 24.404], [9.687, 5.33, 19.228], [7.957, 1.203, 19.101], [8.065, 4.005, 24.78], [0.793, 2.765, 20.357], [2.815, 3.97, 22.823], [4.643, 0.007, 17.151], [1.072, 10.43, 21.097], [4.565, 0.13, 23.292], [1.062, 6.818, 24.828], [6.316, 1.247, 23.01], [6.481, 9.043, 20.736], [2.642, 3.704, 20.708], [8.066, 1.563, 24.827], [2.664, 9.054, 20.651], [0.999, 7.904, 20.962], [3.111, 7.422, 19.541], [8.008, 10.438, 21.161], [1.065, 9.258, 24.765], [2.854, 3.509, 16.941], [8.066, 0.133, 23.293], [2.718, 8.065, 16.125], [2.735, 10.166, 18.95], [6.681, 9.369, 16.919], [2.816, 2.712, 24.402], [2.537, 10.198, 16.635], [2.684, 4.664, 18.951], [3.13, 1.914, 12.602], [10.087, 2.975, 14.764], [1.157, 6.42, 19.409], [2.277, 0.125, 14.555], [9.756, 8.507, 17.096], [4.572, 5.958, 19.016], [4.083, 6.991, 15.839], [8.579, 4.539, 16.578], [10.129, 7.903, 18.9], [1.922, 1.761, 17.258], [0.982, 1.095, 19.073], [9.892, 3.491, 16.534], [6.565, 4.948, 19.034], [6.173, 10.219, 15.227], [10.338, 7.25, 16.142], [8.246, 7.876, 20.798], [0.866, 4.406, 16.926], [9.58, 0.016, 19.197], [1.916, 8.466, 13.01], [8.573, 9.503, 16.159], [7.905, 7.779, 17.774], [2.384, 10.064, 12.897], [8.342, 6.844, 12.401], [4.387, 6.825, 14.197]]}, "structure_after_r2SCAN": {"cell_angstrom": [10.5, 10.5, 30.0], "elements": "O O Si O Si O O O O O Si Si O O O O O O O Si O O Si O O O O O Si O O O O Si O Si O Si O O Si O O O Si O O O Si O Si Si Si Si Si O O O O O O O O O Si Si Si Si O Si O Si Hf O O O Hf Hf O O O O O O Hf Hf O O O O O O O O O O O O O O O Hf Hf O O Hf Hf O O Hf Hf O O O Hf O O Hf Hf Hf O Hf O O O O O Hf O O Hf Hf O Hf O O O O Hf Hf O O Hf Hf Tm O O O Tm O Mo Tm Mo O O O Tm Mo O O O O O O O O O Mo O O", "tags": "00010011011110000011101100110101000001010110010010111111110011111000000011221221212122212111122122222211211112222122112211212112221121111212111211111111111111111111111111", "positions_angstrom": [[3.497, 2.172, 6.267], [4.709, 10.22, 8.594], [0.591, 2.062, 8.629], [7.462, 2.554, 9.459], [2.102, 1.363, 6.277], [1.678, 7.81, 5.169], [0.778, 2.122, 10.21], [2.79, 3.757, 10.56], [9.574, 1.588, 8.285], [8.828, 0.451, 10.425], [6.777, 3.986, 9.746], [8.885, 5.512, 11.571], [5.414, 3.766, 10.569], [1.025, 2.388, 5.611], [9.637, 4.157, 6.36], [4.038, 8.484, 5.821], [7.383, 0.137, 8.236], [5.687, 0.768, 6.427], [4.877, 8.451, 10.472], [4.091, 4.519, 11.097], [9.929, 6.095, 10.444], [10.448, 8.305, 8.902], [4.495, 1.017, 9.567], [7.692, 4.857, 10.732], [1.365, 6.654, 7.549], [8.922, 6.267, 7.98], [8.193, 7.976, 10.089], [2.349, 7.859, 9.827], [2.509, 8.99, 5.927], [9.278, 9.307, 12.28], [2.26, 10.498, 5.402], [3.057, 1.17, 10.251], [4.19, 7.248, 8.197], [8.236, 1.189, 9.104], [9.948, 6.637, 5.634], [6.011, 10.142, 7.568], [7.526, 5.428, 5.94], [3.907, 7.392, 9.777], [5.747, 3.474, 6.341], [2.976, 3.304, 14.863], [4.978, 2.168, 6.881], [5.264, 2.433, 14.119], [9.413, 4.378, 12.607], [4.911, 2.234, 8.524], [9.001, 5.64, 6.488], [0.722, 9.57, 17.104], [5.216, 6.1, 6.302], [1.629, 1.094, 7.825], [10.162, 2.994, 13.004], [0.963, 3.523, 7.988], [3.859, 2.996, 13.522], [9.363, 7.137, 9.291], [5.397, 9.601, 11.458], [2.141, 2.381, 11.164], [8.135, 8.284, 11.707], [4.101, 6.034, 10.594], [4.09, 4.388, 12.722], [1.125, 3.01, 12.428], [6.573, 4.87, 8.394], [2.074, 9.091, 7.479], [6.748, 9.024, 12.103], [5.573, 0.562, 10.754], [9.387, 1.595, 12.674], [4.187, 9.785, 12.556], [9.71, 0.284, 11.756], [6.244, 4.941, 6.787], [4.938, 7.596, 6.829], [1.471, 7.997, 8.475], [6.199, 8.6, 7.101], [1.042, 6.544, 5.95], [1.518, 5.007, 5.667], [0.704, 3.779, 6.386], [9.945, 9.027, 20.433], [7.281, 1.191, 17.031], [6.403, 6.397, 22.773], [9.903, 3.874, 22.584], [6.563, 3.767, 20.412], [8.153, 5.282, 23.066], [8.148, 9.161, 24.519], [6.548, 10.007, 18.74], [6.403, 3.873, 22.582], [8.094, 5.102, 20.985], [2.902, 6.396, 22.775], [4.662, 2.47, 17.261], [4.652, 5.283, 23.065], [1.151, 0.034, 23.051], [8.156, 6.722, 24.586], [8.414, 2.672, 20.167], [9.902, 1.154, 22.765], [0.884, 0.157, 11.804], [6.098, 7.284, 19.611], [9.706, 2.252, 17.738], [4.668, 4.693, 20.746], [4.65, 9.162, 24.523], [4.652, 6.721, 24.588], [1.202, 5.096, 20.946], [6.4, 9.125, 22.57], [4.65, 3.908, 24.534], [9.902, 6.399, 22.764], [4.65, 1.466, 24.58], [9.903, 9.128, 22.568], [6.403, 7.872, 24.156], [5.776, 1.437, 15.717], [4.676, 9.969, 20.773], [2.902, 9.123, 22.569], [8.074, 6.452, 19.094], [9.901, 3.954, 20.484], [3.348, 1.957, 19.784], [6.134, 1.952, 19.652], [1.151, 5.282, 23.064], [9.903, 7.87, 24.15], [1.153, 3.908, 24.536], [1.152, 1.466, 24.582], [5.476, 7.692, 16.695], [2.902, 7.871, 24.156], [2.901, 1.149, 22.764], [4.002, 5.39, 16.531], [4.652, 0.88, 18.762], [9.902, 2.615, 24.163], [6.402, 2.615, 24.162], [9.772, 5.223, 18.989], [8.03, 1.129, 18.916], [8.151, 3.908, 24.538], [0.899, 2.713, 20.108], [2.9, 3.872, 22.58], [4.732, -0.015, 16.877], [1.155, 10.351, 20.856], [4.65, 0.033, 23.05], [1.147, 6.721, 24.586], [6.402, 1.149, 22.767], [6.549, 8.977, 20.498], [2.749, 3.657, 20.465], [8.152, 1.466, 24.584], [2.775, 8.993, 20.393], [1.094, 7.838, 20.669], [3.21, 7.368, 19.284], [8.078, 10.371, 20.926], [1.151, 9.161, 24.522], [2.925, 3.446, 16.777], [8.152, 0.036, 23.05], [2.868, 8.024, 15.714], [2.864, 10.113, 18.72], [6.761, 9.342, 16.691], [2.902, 2.615, 24.16], [2.626, 10.108, 16.396], [2.82, 4.625, 18.718], [3.193, 1.902, 12.509], [10.142, 2.944, 14.702], [1.248, 6.335, 19.127], [2.175, 0.132, 14.393], [9.819, 8.439, 16.881], [4.697, 5.939, 18.705], [4.256, 6.948, 15.584], [8.642, 4.546, 16.448], [10.101, 7.749, 18.69], [2.036, 1.682, 17.068], [1.054, 1.005, 18.851], [9.963, 3.504, 16.429], [6.677, 4.894, 18.783], [6.281, 10.192, 14.996], [10.377, 7.184, 15.91], [8.321, 7.815, 20.59], [0.96, 4.401, 16.813], [9.636, -0.094, 18.958], [1.897, 8.411, 12.911], [8.685, 9.485, 15.961], [7.958, 7.735, 17.522], [2.356, 10.009, 12.761], [8.346, 6.82, 12.407], [4.802, 6.846, 14.001]]}, "notes_on_the_results": {"known_limit": "Where our DFT code holds a lanthanide's 4f shell in the core, it uses pslibrary's PAW files with an added f projector. That projector was set by agreement with VASP, so a repeat in VASP isn't wholly independent. "}, "run_times": ["melt and quench of 2 cells with the learned potential PET-MAD, 64 runs (170 atoms): 2,460 to 6,256 s each on 4 vCPUs (AMD EPYC, Intel Xeon).", "r²SCAN relaxation in our DFT code, 127 runs (170 atoms): 142 to 1,276 s each on 16 vCPUs (AMD EPYC, Intel Xeon).", "HSE06 single point in our DFT code, 4 runs (170 atoms): 620 to 1,234 s each on 16 vCPUs (AMD EPYC, Intel Xeon)."]}